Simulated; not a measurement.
{"formula": "Y2(CN2)3", "space_group": "R-3c", "property": "elastic stiffness", "method": {"name": "r²SCAN, from the stresses under strains of about 1% with the atoms relaxed, at 0 K", "program": "dft", "known_error": "In our tests of r²SCAN on semiconductors and insulators without moments, the bulk modulus was typically 6% from the measured one (167 crystals), and the shear modulus 4%, mostly too high (57)."}, "notes": ["The constants are the independent ones, in Voigt's notation, with x along a and y in the plane of a and b.", "The first three moduli are a polycrystal's, as Hill's means of Reuss's and Voigt's bounds, and they give the sound speeds and the Debye temperature. The hydrostatic bulk modulus is a single crystal's, in the limit of zero pressure. The minimum conductivity is Cahill's estimate of what vibrations alone would carry in the same solid fully disordered, at high temperature, and isn't the crystal's.", "An elastically stable crystal can still have unstable vibrations.", "The remaining notes are on the crystal's structure and ground state.", "The gap in r²SCAN is typically 20 to 30% too narrow, by our tests."], "caution": "Some of these results are doubtful; see the notes after them.", "values": {"bulk_modulus_GPa": 80.5, "shear_modulus_GPa": 22.2, "young_modulus_GPa": 60.9, "poisson_ratio": 0.37, "elastically_stable": true, "elastic_constants_GPa": {"C11": 79.3, "C12": 55.6, "C13": 74.2, "C33": 277, "C44": 22.5, "C14": 2.2}, "density_g_per_cm3": 2.77, "hydrostatic_bulk_modulus_GPa": 67.3, "bulk_modulus_bounds_GPa": [67.3, 93.7], "shear_modulus_bounds_GPa": [17.6, 26.8], "universal_anisotropy_index": 3.0, "bulk_over_shear_modulus": 3.63, "young_moduli_along_x_y_z_GPa": [37.4, 37.4, 195], "linear_compressibilities_along_x_y_z_per_TPa": [7.7, 7.7, -0.51], "longitudinal_sound_speed_km_per_s": 6.3, "transverse_sound_speed_km_per_s": 2.83, "mean_sound_speed_km_per_s": 3.19, "debye_temperature_K": 375, "minimum_lattice_thermal_conductivity_W_per_m_K": 1.0}, "structure": {"cell": {"a": 6.451, "c": 29.738}, "sites": [["Y", "12c", 0, 0, 0.1635], ["C", "18e", 0.2926, 0, 0.25], ["N", "36f", 0.0065, 0.4143, 0.9553]], "relaxed_in": "r²SCAN", "starting_structure": "a calculated one from the Materials Project"}, "ground_state": {"method": "r²SCAN", "program": "dft", "energy_above_hull_meV_per_atom": 7, "magnetic_order": "none"}, "notes_on_the_results": {"notes": ["The crystal is so anisotropic that its polycrystal's moduli are only a rough guide.", "The remaining notes are on the crystal's structure and ground state.", "The crystal lies 7 meV per atom above another structure of this formula, one built by analogy with a form of Tm₂C₃N₆, in space group C2/m."]}, "run_times": {"this_property": ["r²SCAN relaxation in a fixed cell for the elastic constants, 5 runs (22 atoms, 64 k-points): from 6 s (1 step) to 27 s (5 steps) on 16 vCPUs, summing to 70 s."]}}